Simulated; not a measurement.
{"formula": "CrMnSb2", "space_group": "P-3m1", "property": "relaxed structure and formation energy", "method": {"name": "r²SCAN", "program": "dft", "known_error": "On magnetic metals in our tests, it missed measured formation enthalpies by 0.08 eV per atom and volumes by 2% on average. Its competing phases and elements may have used any of our builds. Put on one zero, their energies agreed within 0.13 meV per atom in nine of ten, but about one magnetic run in fifty ended in another state."}, "notes": ["A learned potential took the relaxation's first steps, and DFT finished it. No distortion of lower symmetry was looked for, except any that an order of spins or orbitals brings, so the crystal may be unstable against one.", "The values with spin–orbit coupling rest on a further run, with no atom moved and the spins started along c. All the others leave it out.", "The hull is built from a list of measured and predicted phases of these elements, in the same method. Most of those were relaxed by a learned potential and then loosely by DFT, which in a few left the potential's cell as it was.", "In our tests the cohesive energies of 22 transition metals missed by 0.4 eV per atom on average, and a compound carries its elements' errors in proportion.", "The states at the Fermi level are averaged over about 0.1 eV.", "Our list of phases has no other structure of this formula, so none was compared.", "The relaxed crystal is itself among the listed phases, one from the Materials Project.", "r²SCAN puts the magnetic metals Cr, Fe and Co too low in energy beside many of their compounds, so one that has been made can seem unstable, most of all where that element is among its competing phases. In our tests, the formation energies of CoSb, Co₂P, Zr₂Co, HfCo₂, FeGe, FeSi and Cr₃Si lay about 0.1 to 0.2 eV per atom above measured ones, but those of Pt's alloys with Cr or Fe (CrPt₃, FePt, FePt₃ and Fe₃Pt) lay about as far below.", "r²SCAN can give a metal moments that are too large, or that the real one lacks, and can choose the wrong order."], "values": {"formation_energy_eV_per_atom": -0.186, "energy_above_hull_meV_per_atom": 5, "cohesive_energy_eV_per_atom": 3.14, "band_gap_eV": 0.0, "states_at_fermi_level_per_eV_per_atom": 0.36, "unenhanced_sommerfeld_coefficient_mJ_per_K2_per_mol_of_atoms": 0.84, "density_g_per_cm3": 6.71, "volume_Å3_per_atom": 21.67, "magnetic_order": "ferromagnetic", "kind_of_order_is_decided_in_this_method": true, "net_moment_μB_per_formula_unit": 7.05, "formation_energy_with_spin_orbit_eV_per_atom": -0.186, "band_gap_with_spin_orbit_eV": 0.0, "states_at_fermi_level_with_spin_orbit_per_eV_per_atom": 0.36, "dimensions_of_bonding": 3, "is_polar": false, "nearest_neighbours_Å": {"Cr–Sb": 2.78, "Mn–Sb": 2.81}, "neighbours": {"Cr": "6 Sb at 2.78 Å and 2 Mn at 3.03 Å", "Mn": "6 Sb at 2.81 Å and 2 Cr at 3.03 Å", "Sb": "3 Cr at 2.78 Å and 3 Mn at 2.81 Å"}, "shortest_distances_of_other_pairs_Å": {"Sb–Sb": 3.8}, "lowest_mixture_of_other_formulas": [{"formula": "CrSb", "space_group": "P6_3/mmc", "share_of_atoms": 0.5, "formation_energy_eV_per_atom": -0.147, "structure_is_from": "the Materials Project"}, {"formula": "MnSb", "space_group": "P6_3/mmc", "share_of_atoms": 0.5, "formation_energy_eV_per_atom": -0.235, "structure_is_from": "the Materials Project"}], "energy_above_that_mixture_meV_per_atom": 5}, "structure": {"cell": {"a": 4.064, "c": 6.058}, "sites": [["Cr", "1a", 0, 0, 0], ["Mn", "1b", 0, 0, 0.5], ["Sb", "2d", "1/3", "2/3", 0.2463]], "relaxed_in": "r²SCAN", "before_relaxation": {"source": "a calculated one from the Materials Project", "space_group": "P-3m1", "cell": {"a": 4.05, "c": 5.679}, "sites": [["Cr", "1a", 0, 0, 0], ["Mn", "1b", 0, 0, 0.5], ["Sb", "2d", "1/3", "2/3", 0.2507]]}}, "notes_on_the_results": {"notes": ["The formation energy is relative to antiferromagnetic bcc Cr, antiferromagnetic δ-Mn (lower in r²SCAN than its usual form) and rhombohedral Sb."]}, "run_times": {"relaxation_and_ground_state": ["The learned potential PET-OMat, first guess at the structure, which DFT may not use (4 atoms): 6 s on 4 vCPUs (Intel Xeon).", "r²SCAN single point, 7 runs (spin-polarised): from 7 s (4 atoms, 700 k-points, light settings) to 19 s (8 atoms, 400 k-points, light settings) on 4 vCPUs (Intel Xeon), summing to 87 s.", "r²SCAN single point, 7 runs (spin-polarised): from 6 s (8 atoms, 350 k-points, light settings) to 70 s (16 atoms, 288 k-points, light settings) on 16 vCPUs, summing to 2.6 min.", "r²SCAN single point (16 atoms, 252 k-points, spin-polarised, light settings): 3 s on one H100 GPU.", "r²SCAN relaxation, 5 runs (spin-polarised): from 8 s (4 atoms, 486 k-points, 4 steps) to 41 s (8 atoms, 225 k-points, 6 steps) on 4 vCPUs, summing to 1.7 min.", "r²SCAN relaxation (4 atoms, 2,816 k-points, spin-polarised, 5 steps): 13 s on 16 vCPUs (AMD EPYC).", "r²SCAN relaxation (4 atoms, 2,916 k-points, spin-polarised, 5 steps): 4 s on one H100 GPU.", "r²SCAN single point (8 atoms, 72 k-points, spin-polarised): 13 s on 4 vCPUs (AMD EPYC).", "r²SCAN relaxation (8 atoms, 243 k-points, spin-polarised, 6 steps): 17 s on 16 vCPUs (AMD EPYC).", "r²SCAN single point with band energies (4 atoms, 2,816 k-points, bands at 308 k-points, spin-polarised): 13 s on 16 vCPUs (AMD EPYC).", "r²SCAN single point with density of states (4 atoms, 1,920 k-points, spin-polarised): 13 s on 16 vCPUs (AMD EPYC).", "r²SCAN+SOC single point with density of states (4 atoms, 1,920 k-points): 98 s on 16 vCPUs (Intel Xeon).", "Together these used 97 vCPU-minutes and 7 s of an H100."]}}